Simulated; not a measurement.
{"formula": "Tl2PaCl7", "space_group": "C2/c", "property": "relaxed structure and formation energy", "method": {"name": "r²SCAN+rVV10", "program": "dft", "known_error": "On compounds of Pa to Cm in our tests, with or without rVV10, it missed over 50 measured formation enthalpies by 0.07 to 0.08 eV per atom and 147 volumes by 2.2% on average. Its competing phases and elements may have used any of our builds. Put on one zero, their energies agreed within 0.13 meV per atom in nine of ten, but about one magnetic run in fifty ended in another state."}, "notes": ["The values with spin–orbit coupling rest on a further run, with no atom moved. All the others leave it out. With Pa to Cm we haven't tested the coupling's effect on the formation energy against measurement, and it can differ much between functionals and between programs.", "The hull is built from a list of measured and predicted phases of these elements, in the same method. Most of those were relaxed by a learned potential and then loosely by DFT, which in a few left the potential's cell as it was.", "In our tests the cohesive energies of Th to Cm missed by up to 1 eV per atom.", "Without spin–orbit coupling, which lowers free atoms of Tl, Pb, Bi and Po, the cohesive energy is too high.", "A label such as Cl1 counts that element's sites, in the structure's order.", "The formation energy is relative to hcp Tl, tetragonal Pa and Cl₂ molecules.", "Our list of phases has no other structure of this formula, so none was compared.", "Few compounds of Pa have been made, so a missing competing phase is likelier than usual.", "Protactinium has no stable isotope, so this crystal is radioactive.", "Where empty 5f levels set the gap, that in r²SCAN+rVV10 can be far narrower than a hybrid functional's, and we haven't tested it against measurement.", "With spin–orbit coupling a gap in r²SCAN+rVV10 is usually too narrow, so it needn't be nearer the real one than the gap without."], "caution": "Some of these results are doubtful; see the notes after them.", "values": {"formation_energy_eV_per_atom": -1.813, "energy_above_hull_meV_per_atom": 0, "cohesive_energy_eV_per_atom": 3.89, "band_gap_eV": 2.25, "gap_is_direct": true, "least_direct_gap_eV": 2.25, "density_g_per_cm3": 5.41, "volume_Å3_per_atom": 27.28, "magnetic_order": "none", "formation_energy_with_spin_orbit_eV_per_atom": -1.783, "band_gap_with_spin_orbit_eV": 2.02, "least_direct_gap_with_spin_orbit_eV": 2.02, "dimensions_of_bonding": 3, "is_polar": false, "nearest_neighbours_Å": {"Pa–Cl": 2.58, "Tl–Cl": 3.18}, "neighbours": {"Tl": "9 Cl at 3.18 to 3.68 Å [1 more Cl at 3.98 Å]", "Pa": "7 Cl at 2.58 to 2.75 Å", "Cl1": "1 Pa at 2.75 Å and 4 Tl (2 at 3.24 and 2 at 3.68 Å)", "Cl2": "1 Pa at 2.63 Å and 2 Tl at 3.22 Å", "Cl3": "1 Pa at 2.65 Å and 2 Tl at 3.27 and 3.41 Å", "Cl4": "1 Pa at 2.58 Å and 3 Tl (1 at 3.18, 1 at 3.26 and 1 at 3.66 Å)"}, "shortest_distances_of_other_pairs_Å": {"Tl–Tl": 3.95}, "lowest_mixture_of_other_formulas": [{"formula": "TlPaCl6", "space_group": "R-3", "share_of_atoms": 0.8, "formation_energy_eV_per_atom": -1.959, "structure_is_from": "OQMD"}, {"formula": "TlCl", "space_group": "Pm-3m", "share_of_atoms": 0.2, "formation_energy_eV_per_atom": -1.214, "structure_is_from": "the Materials Project"}], "energy_above_that_mixture_meV_per_atom": -3}, "structure": {"cell": {"a": 17.197, "b": 8.345, "c": 10.926, "beta": 135.9}, "sites": [["Tl", "8f", 0.1631, -0.0256, 0.2041], ["Pa", "4e", 0, 0.5718, 0.25], ["Cl", "4e", 0, 0.9014, 0.25], ["Cl", "8f", 0.0884, 0.3368, 0.0589], ["Cl", "8f", 0.1253, 0.3212, 0.4501], ["Cl", "8f", 0.1846, 0.375, 0.8429]], "relaxed_in": "r²SCAN+rVV10", "before_relaxation": {"source": "a calculated one from the Alexandria database", "space_group": "C2/c", "cell": {"a": 17.464, "b": 8.468, "c": 12.064, "beta": 130.71}, "sites": [["Tl", "8f", 0.1928, 0.0539, 0.2973], ["Pa", "4e", 0, 0.6108, 0.25], ["Cl", "4e", 0, 0.9261, 0.25], ["Cl", "8f", 0.0878, 0.3394, 0.0218], ["Cl", "8f", 0.1184, 0.3517, 0.3859], ["Cl", "8f", 0.1628, 0.325, 0.7881]]}}, "notes_on_the_results": {"notes": ["DFT reaches this structure both by itself and after a learned potential has taken the relaxation's first steps. No distortion of lower symmetry was looked for, except any that an order of spins or orbitals brings, so the crystal may be unstable against one.", "The crystal's relaxation moved far from the starting structure.", "Through its 9 Cl, Tl shares faces with 2 Tl and 1 Pa, edges with 4 Tl and 2 Pa, and corners with 2 Tl and 2 Pa. Through its 7 Cl, Pa shares faces with 2 Tl, edges with 4 Tl, and corners with 4 Tl.", "No moments survive from a start with parallel spins.", "The band gap is direct, at a point near k = (0, 0.48, 0). The conduction bands are as low at the zone-boundary point k = (0.5, 0.5, 0), to within 0.01 eV. Here k is in the reciprocal axes of the conventional cell."]}, "run_times": {"relaxation_and_ground_state": ["The learned potential PET-MAD, first guess at the structure, which DFT may not use (20 atoms): 23 s on 4 vCPUs (Intel Xeon).", "r²SCAN+rVV10 single point, 2 runs (20 atoms, 18 k-points, spin-polarised): 12 to 13 s each on 16 vCPUs (Intel Xeon).", "r²SCAN+rVV10 single point (20 atoms, 16 k-points): 16 s on 4 vCPUs (Intel Xeon).", "r²SCAN+rVV10 relaxation, 4 runs (20 atoms): from 10 s (18 k-points, 9 steps) to 25 s (16 k-points, 12 steps) on 16 vCPUs, summing to 70 s.", "r²SCAN+rVV10 single point with band energies, 3 runs (20 atoms, 18 k-points): from 12 s (bands at 37 k-points) to 32 s (bands at 61 k-points) on 16 vCPUs (Intel Xeon), summing to 59 s.", "r²SCAN+rVV10+SOC single point with band energies, 2 runs (20 atoms, 16 k-points): 24 s (with a search for the band edges over many further k-points) and 30 s (bands at 13 k-points) on 16 vCPUs (Intel Xeon).", "Together these used 58 vCPU-minutes."]}}